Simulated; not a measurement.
{"reaction": "MgMe2 + NH3 → MgMe(NH2) + CH4", "what": "Exchange of Me in dimethylmagnesium with NH3, in the gas", "ligands": {"Me": "methyl", "NH2": "amido"}, "about": "Each species is calculated as one uncharged molecule in vacuum, in its lowest form found, whatever its form in a real solid, liquid or vapour. Molecules are chosen to fill series, and some have never been made.", "series": ["Exchange of Me in MMe2 with NH3, in the gas", "Exchange of X in MgX2 with NH3, in the gas"], "method": {"program": "The DFT code, in Gaussian basis sets, with all electrons and scalar relativity (X2C).", "structures": "Shapes, conformers and spins were searched with the learned potential OrbMol-v2. The lowest few of each spin were then relaxed in PBE0-D3(BJ), which also gave the harmonic vibrations. That used x2c-TZVPPall on C and H, and the energies' basis on other atoms.", "energies": "Single points on those structures, each with a search for lower electronic states, in x2c-TZVPPall (quadruple zeta from K on) with added diffuse functions, and with no counterpoise correction. Open shells are unrestricted, and so is a singlet where that lowers it. Each species has the spin that is lowest in ωB97M-V, which is the main method. ωB97M(2) is a double hybrid.", "CCSD(T)": "On restricted Hartree–Fock orbitals, in x2c-TZVPPall, plus MP2's change on going to x2c-QZVPPall with added diffuse functions. Hf to Hg instead have cc-pwCVTZ-PP and cc-pwCVQZ-PP, with core potentials. The valence is correlated, with any shells just under it, and the rest is frozen. It isn't extrapolated to a complete basis.", "thermal_terms": "An ideal gas at 1 bar, of rigid rotors with PBE0-D3(BJ)'s unscaled harmonic vibrations. The entropy of modes under about 100 cm⁻¹ is damped by Grimme's formula. Only one conformer counts, so entropies and free energies of floppy molecules are rough. All the methods share these terms, and the spin–orbit shift.", "charges_and_bond_orders": "Intrinsic charges and spin populations come from the DFT code's own form of intrinsic atomic orbitals, and bond orders are Wiberg–Mayer indices in similar orbitals.", "spin_orbit_coupling": "Only degenerate radicals' first-order lowering is counted, from their PBE0 orbitals, or for a free atom from the DFT code's built-in PBE atom."}, "check_against_measurements": "This reaction counts as unchecked, as the check had too few cases like it. On 30 measured exchange enthalpies (nearly all the mean, per ligand, of replacing all of a centre's halides, methyls or hydrides with HF or water), ωB97M-V is off by a mean of 5 kJ/mol (11%), and passes the marks that were set beforehand.", "check_of_the_search": "Of 139 random reactions that were searched again, with 2.5 times the effort and other random starts, 0 of 263 species and 2 of 32 saddles came out over 4 kJ/mol lower. The largest fall in a barrier was 41 kJ/mol (13%). The reaction enthalpies moved by a mean of 0.1 kJ/mol (0.04%). That leaves out 1 whose repeat hadn't ended.", "products_less_reactants": {"enthalpy_at_298_K_kJ_per_mol": {"ωB97M-V": -74.4, "PBE0-D3(BJ)": -71.0, "r²SCAN-D4": -77.7, "ωB97M(2)": -75.3, "CCSD(T)": -78.1}, "agreement": "The 5 values agree on its sign. They span 7 kJ/mol, or 9% of ωB97M-V's.", "its_parts_kJ_per_mol": {"ωB97M-V electronic energy": -74.5, "spin–orbit shift": 0.0, "PBE0-D3(BJ) zero-point energy": 0.0, "heating to 298 K": 0.1}, "PBE0-D3(BJ)_entropy_at_298_K_J_per_mol_K": -4, "ωB97M-V_Gibbs_energy_at_1_bar_kJ_per_mol": {"298 K": -73, "500 K": -73, "700 K": -72}, "D3(BJ)_dispersion's_part_of_PBE0's_value_kJ_per_mol": 0.4}, "barrier": {"path": "One step, in the reactant's spin, in which one molecule of the co-reactant binds to the centre, and passes a hydrogen to the leaving ligand's donor atom. No other mechanism was searched, and one may be faster. Any complex of the two reactants isn't calculated here. Where a Lewis acid meets a base such as NH3 or H2O, the barrier from their complex can be higher by 100 kJ/mol or more.", "search": "It's the lowest found in 16 tries with the learned potential OrbMol-v2, refined in PBE0-D3(BJ). Only the potential's own saddle, which lies close by, was followed downhill to both sides.", "check_against_measurements": "This kind of step is unchecked, as the check had no such case. A check on 9 measured activation energies (of β-hydride elimination from alkyls of B, Al and Ga, and of the decay of SiH4, Si2H6 and GeH4) missed its marks, as only 5 gave a saddle in PBE0. With ωB97M-V added for such saddles, 9 of the same cases give one, and ωB97M-V is off by a mean of 10 kJ/mol (6.3%), and most on Si2H6, whose saddle lies under its products. Its changes between like molecules are 83% off, and too few are clear for a verdict.", "from_the_separate_reactants_to_the_saddle_without_tunnelling": {"enthalpy_at_298_K_kJ_per_mol": {"ωB97M-V": 16.8, "PBE0-D3(BJ)": 1.9, "r²SCAN-D4": -6.8, "ωB97M(2)": 19.1, "CCSD(T)": 14.4}, "agreement": "The 5 values disagree on its sign. They span 26 kJ/mol, or 154% of ωB97M-V's.", "its_parts_kJ_per_mol": {"ωB97M-V electronic energy": 25.7, "spin–orbit shift": 0.0, "PBE0-D3(BJ) zero-point energy": -4.8, "heating to 298 K": -4.1}, "PBE0-D3(BJ)_entropy_at_298_K_J_per_mol_K": -131, "ωB97M-V_Gibbs_energy_at_1_bar_kJ_per_mol": {"298 K": 56, "500 K": 83, "700 K": 109}, "D3(BJ)_dispersion's_part_of_PBE0's_value_kJ_per_mol": -6.9}, "saddle_in_PBE0-D3(BJ)": {"imaginary_wavenumber_cm⁻¹": 1378, "breaking": [{"bond": "N–H", "length_Å": 1.32, "order": 0.46}, {"bond": "Mg–C", "length_Å": 2.273, "order": 0.1}], "forming": [{"bond": "C–H", "length_Å": 1.449, "order": 0.47}, {"bond": "Mg–N", "length_Å": 2.031, "order": 0.21}], "moving_hydrogen's_intrinsic_charge_e": 0.21, "centre's_intrinsic_charge_e": 1.5, "atoms_Å": "Mg 0.000 0.000 0.000; C 1.750 -0.171 -1.113; H 1.542 -0.333 -2.176; H 2.372 0.727 -1.048; H 2.364 -1.013 -0.780; C -1.217 -1.585 1.083; H -2.099 -1.807 1.690; H -0.360 -1.953 1.663; H -1.302 -2.226 0.195; N -1.512 1.113 0.773; H -1.559 -0.178 1.043; H -1.432 1.704 1.591; H -2.304 1.455 0.243"}}, "rates": {"method": "Transition-state theory for this one path, with no tunnelling or recrossing, for a free precursor molecule in 100 Pa of the co-reactant. It's capped where the step or its reverse would outrun the collisions of hard spheres 5 Å across. Where the two bind by over about 90 kJ/mol, most of the precursor can be held as their complex, and reacts more slowly than this. It's the forward rate alone, in the high-pressure limit, so a small molecule at a reactor's pressure can be far slower, and a surface far faster. The rates aren't checked against measurements, and an error of 10 kJ/mol changes one 8-fold at 300 °C. The methods share their entropies, whose error can be tenfold too, and isn't in the spread.", "200 °C": {"log10_of_the_rate_per_s": {"ωB97M-V": 1.3, "PBE0-D3(BJ)": 2.9, "r²SCAN-D4": 3.9, "ωB97M(2)": 1.0, "CCSD(T)": 1.5}, "spread_across_methods_in_powers_of_ten": 2.8, "in_ωB97M-V": {"set_by": "the saddle", "ΔH_kJ_per_mol": 18, "log10_of_the_prefactor_of_exp(−ΔH/RT)_per_s": 3.2}}, "300 °C": {"log10_of_the_rate_per_s": {"ωB97M-V": 1.7, "PBE0-D3(BJ)": 3.0, "r²SCAN-D4": 3.8, "ωB97M(2)": 1.5, "CCSD(T)": 1.9}, "spread_across_methods_in_powers_of_ten": 2.4, "in_ωB97M-V": {"set_by": "the saddle", "ΔH_kJ_per_mol": 19, "log10_of_the_prefactor_of_exp(−ΔH/RT)_per_s": 3.4}}, "400 °C": {"log10_of_the_rate_per_s": {"ωB97M-V": 2.0, "PBE0-D3(BJ)": 3.1, "r²SCAN-D4": 3.8, "ωB97M(2)": 1.8, "CCSD(T)": 2.2}, "spread_across_methods_in_powers_of_ten": 2.0, "in_ωB97M-V": {"set_by": "the saddle", "ΔH_kJ_per_mol": 20, "log10_of_the_prefactor_of_exp(−ΔH/RT)_per_s": 3.5}}}, "species": [{"species": "MgMe2", "name": "dimethylmagnesium", "formula": "C2H6Mg", "spin": "singlet", "starts_relaxed": {"by the learned potential": 16, "by DFT, until clearly higher": 1}, "in_PBE0-D3(BJ)": {"bonds_to_the_centre": [{"ligand": "Me", "count": 2, "distances_Å": {"Mg–C": 2.087}, "bond_order": 0.49, "relaxed_force_constant_N_per_m": 159, "ligand's_intrinsic_charge_e": -0.69}], "angles_degrees": {"C–Mg–C": [180]}, "centre's_charge_e": {"intrinsic": 1.38, "Bader": 1.56}, "dipole_moment_D": 0.01, "highest_filled_level_eV": -6.47, "orbital_gap_eV": 5.78, "zero_point_energy_kJ_per_mol": 179.4, "entropy_at_298_K_J_per_mol_K": 306, "strongest_harmonic_infrared_bands_[cm⁻¹,km/mol]": [[112, 41], [588, 267], [633, 76], [3021, 59], [3102, 76]], "atoms_Å": "Mg 0.000 0.000 0.000; C 1.550 0.895 -1.073; H 1.424 0.774 -2.154; H 1.616 1.970 -0.880; H 2.522 0.465 -0.816; C -1.547 -0.898 1.075; H -1.813 -0.318 1.963; H -1.281 -1.903 1.419; H -2.457 -0.998 0.475"}}, {"species": "NH3", "name": "ammonia", "formula": "H3N", "smiles": "N", "spin": "singlet"}, {"species": "MgMe(NH2)", "name": "amido(methyl)magnesium", "formula": "CH5MgN", "spin": "singlet", "starts_relaxed": {"by the learned potential": 24, "by DFT, until clearly higher": 3}, "in_PBE0-D3(BJ)": {"bonds_to_the_centre": [{"ligand": "Me", "count": 1, "distances_Å": {"Mg–C": 2.078}, "bond_order": 0.56, "relaxed_force_constant_N_per_m": 164, "ligand's_intrinsic_charge_e": -0.67}, {"ligand": "NH2", "count": 1, "distances_Å": {"Mg–N": 1.893}, "bond_order": 0.4, "relaxed_force_constant_N_per_m": 267, "ligand's_intrinsic_charge_e": -0.83}], "angles_degrees": {"C–Mg–N": [180]}, "centre's_charge_e": {"intrinsic": 1.5, "Bader": 1.62}, "dipole_moment_D": 0.15, "highest_filled_level_eV": -6.19, "orbital_gap_eV": 5.37, "zero_point_energy_kJ_per_mol": 152.6, "entropy_at_298_K_J_per_mol_K": 309, "strongest_harmonic_infrared_bands_[cm⁻¹,km/mol]": [[126, 32], [302, 112], [570, 64], [580, 129], [739, 123]], "atoms_Å": "Mg 0.000 0.000 0.000; C 0.566 0.053 -1.998; H -0.294 -0.073 -2.663; H 1.276 -0.744 -2.238; H 1.041 1.001 -2.263; N -0.517 -0.057 1.820; H -1.449 -0.201 2.180; H 0.086 0.055 2.622"}}, {"species": "CH4", "name": "methane", "formula": "CH4", "smiles": "C", "spin": "singlet"}], "run_times": ["search over shapes, conformers and spins, with the learned potential OrbMol-v2, 4 runs (4 to 9 atoms): 11 to 30 s each on 4 vCPUs (AMD EPYC).", "PBE0-D3(BJ) relaxations and vibrations, in the DFT code, 4 runs (4 to 9 atoms): 7 to 54 s each on 4 vCPUs (AMD EPYC).", "single points in four functionals, with PBE0's charges and bond orders, in the DFT code, 5 runs (4 to 13 atoms): 14 to 54 s each on 4 vCPUs (AMD EPYC).", "CCSD(T) in a triple-zeta basis, and MP2 in a quadruple-zeta one, in the DFT code, 2 runs (8 to 9 atoms): 15 to 22 s each on 8 vCPUs (AMD EPYC).", "CCSD(T) in a triple-zeta basis, and MP2 in a quadruple-zeta one, in the DFT code, 2 runs (4 to 5 atoms): 3 to 5 s each on 4 vCPUs (AMD EPYC).", "search for the saddle point, with the learned potential OrbMol-v2 (13 atoms): 120 s on 4 vCPUs (AMD EPYC).", "PBE0-D3(BJ) saddle search and vibrations, in the DFT code (13 atoms): 43 s on 4 vCPUs (AMD EPYC).", "CCSD(T) in a triple-zeta basis, and MP2 in a quadruple-zeta one, in the DFT code (13 atoms): 26 s on 16 vCPUs (AMD EPYC)."]}